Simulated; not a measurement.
{"formula": "LaMg3Bi3", "space_group": "R-3", "property": "self-trapping of a carrier as a small polaron", "of": {"carrier": "electron"}, "method": {"name": "r²SCAN+rVV10 supercell at one k-point, searched from several distortions in PBEsol, with the carrier's self-interaction avoided by taking its energy from an orbital of the distorted, neutral cell and its forces from a run with a twentieth of it", "program": "VASP 6.6.1, with our DFT code for the permittivities", "known_error": "In 34 cases in oxides and halides, of which only three were free holes, it agreed with measurement on whether a carrier traps itself."}, "notes": ["The values leave out spin–orbit coupling.", "The remaining notes are on the crystal's structure and ground state.", "Without spin–orbit coupling, the gap in r²SCAN+rVV10 of a compound of Pb, Bi or Po can be far wider than the real one, as it is in PbTe and Bi₂Te₃.", "With spin–orbit coupling a gap in r²SCAN+rVV10 is usually too narrow, so it needn't be nearer the real one than the gap without."], "structure": {"cell": {"a": 8.25, "c": 22.95}, "sites": [["La", "6c", 0, 0, 0.1663], ["Mg", "18f", 0.0022, 0.3343, 0.6235], ["Bi", "18f", 0.0014, 0.3319, 0.42]], "relaxed_in": "r²SCAN+rVV10", "starting_structure": "a guess, made by putting other elements into another crystal's structure, and relaxing or resizing it with learned potentials"}, "values": {"trapping_energy_eV": 0.0}, "ground_state": {"method": "r²SCAN+rVV10", "program": "our DFT code", "energy_above_hull_meV_per_atom": 0, "magnetic_order": "none"}, "notes_on_the_results": {"notes": ["The supercell has 56 atoms, and its images lie 12.2 Å apart. In that cell, at one mean-value k-point, away from Γ, VASP relaxed one starting distortion with PBEsol, in which it never bound the electron, and then that one with r²SCAN+rVV10. In r²SCAN+rVV10, at that k-point, the undistorted cell's lowest empty orbital is 65% on La, 26% on Bi and 9% on Mg, counting only what lies within spheres about the atoms, which would miss much of it if it is s-like.", "No self-trapped electron was found. From the likeliest starting structure it spread too far to count as localised in both functionals, even when the forces that it exerts on the atoms were artificially increased. So the trapping energy is given as 0. A large polaron, wider than the cell, isn't ruled out.", "A starting distortion around a single atom was calculated for La, and for no other element. Much of the conduction-band bottom lies on La, whose 4f levels r²SCAN+rVV10 puts too low, so the result is less certain than usual."]}, "run_times": {"this_property": ["Our DFT code, r²SCAN single point, 2 runs (14 atoms): 7 s (25 k-points) and 18 s (98 k-points) on 4 vCPUs (AMD EPYC).", "Our DFT code, r²SCAN single point with band energies, 2 runs (14 atoms, 25 k-points): 8 s (bands at 32 k-points) and 15 s (bands at 44 k-points) on 16 vCPUs (AMD EPYC).", "Our DFT code, r²SCAN single point with band energies (14 atoms, 25 k-points, bands at 15 k-points): 11 s on 4 vCPUs (AMD EPYC).", "Our DFT code, r²SCAN DFPT Γ-point phonons, permittivity and Born charges with their ground state (14 atoms, 4×4×4 k-mesh, 6×6×6 k-mesh for the density and further k-points of its own for the field's response): 3.4 min on 16 vCPUs (AMD EPYC)."]}}